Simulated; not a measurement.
{"material": "Ba(110) on CaF₂(110) (fluorite structure)", "family": "metal films on oxides and halides", "design": {"metal": "Ba(110)", "substrate": "CaF2(110)"}, "interface": "Ba(110) on CaF₂(110) (fluorite structure)", "metal_structure": "bcc", "model": "A clean film on a clean face, at 0 K. It is strained to a common cell with at least six of its atoms to a layer, and never to a smaller one or a multiple of that, even where the two lattices match, so it usually meets the face at many different sites. The work of adhesion is the work to part them, or twice the metal's surface energy if that is less. The contact angle follows from it by the Young–Dupré equation.", "method": "r²SCAN+rVV10 with PAW at 450 eV, in the DFT code. The learned potential PET-MAD searched for the face's reconstruction and the film's placing, and DFT relaxed the lowest that it found, with the ceramic's lower half held and the film's outer layers rigid. There is no dipole correction. Each material's crystal and surface energy, and an insulator's band edges, were calculated once beforehand, and aren't among this design's timed runs.", "check_against_measurements": {"summary": "The work of adhesion was compared with published wetting, mostly read at second hand (Harding 1970, Ogino 1973, Li 1992, Gladkikh 2015, and others). Nearly all is of liquid drops, whose works were divided by 0.78, the median ratio of the liquids' measured tensions to the calculated surface energies. On 46 pairs, changes were 0.73 J/m² off, against 0.84 for predicting none, but changes of substrate alone were no better than predicting none, and Fe, Co and Ni on silica came out about 1 J/m² too low. So the least change is supported only for a change of metal. A single contact angle, fitted to all pairs, does better, at 0.60. Pairs that reacted in the laboratory were left out, though some are allowed here, such as Ti on MgO. The angle was not scored, and the height and the barrier are unchecked. Three pairs that were found later, on Y₂O₃ and BaTiO₃, were missed by 0.4 to 0.6 J/m², and leave those figures nearly as they are. Only 16 of the listed crystals were compared, so the rest are unchecked, as are films of Sb, Bi and compounds.", "properties": {"work of adhesion": {"bar": "missed, with an error in a change of 0.73 J/m² where at most 0.45 was allowed, and 73% of signs right where 80% were needed", "least_change_taken_as_resolved": "0.8 J/m²"}}, "failed": {"a work of adhesion's change between two substrates": "an error in a change of 0.68 J/m², against a bar of 0.45 and 0.60 for predicting no change"}}, "caution": "Some of these results are doubtful; see the notes after them.", "work_of_adhesion_J_per_m2": 0.45, "work_to_part_J_per_m2": 0.45, "work_to_part_before_sides_relax_J_per_m2": 0.77, "work_to_part_by_PET_MAD_J_per_m2": 0.58, "given_back_as_sides_relax_J_per_m2": {"film": 0.23, "ceramic": 0.08}, "contact_angle_degrees": 82, "metal_surface_energy_J_per_m2": 0.4, "ceramic_surface_energy_mean_of_both_faces_J_per_m2": 0.86, "first_layer_above_highest_ceramic_atom_angstrom": 2.33, "first_layer_to_nearest_ceramic_atom": {"Ba–F": {"least_angstrom": 2.64, "mean_angstrom": 3.01, "film_atoms": 7, "film_atoms_near_the_least": 6, "near_means_within_angstrom": 0.35}, "Ba–Ca": {"least_angstrom": 3.71, "mean_angstrom": 3.93, "film_atoms": 7, "film_atoms_near_the_least": 6, "near_means_within_angstrom": 0.35}}, "in_the_top_angstrom_of_a_cell_of_the_bare_face": "2 F and 1 Ca", "area_angstrom2": 124.5, "film_principal_strains": [0.0404, -0.0368], "angle_as_laid_between_film_shortest_in_plane_bond_and_face_shortest_repeat_degrees": 43.3, "k_mesh": [3, 2, 1], "electron_barrier_with_HSE06_edges_eV": 1.76, "ceramic_HSE06_gap_on_its_mesh_eV": 9.53, "barrier_range_over_the_middle_atoms_eV": 0.47, "barrier_definition": "The bulk's HSE06 conduction edge, lined up on the electrostatic potential at the slab's middle atoms, less the slab's r²SCAN+rVV10 Fermi level. The range is the span of those atoms' line-ups. That span is between single sites of a thin, relaxed slab, and isn't the mean's error. In 173 test designs the innermost atoms alone moved the mean by at most about 0.25 eV.", "bulk_HSE06_and_r2SCAN_edges_seconds_on_16_CPUs": 4, "structure_relaxed_by_PET_MAD": {"cell_angstrom": [[0.0, 10.832, 0.0], [-11.489, -5.416, 0.0], [0.0, 0.0, 32.449]], "elements": ["F", "F", "F", "F", "F", "F", "F", "F", "F", "F", "F", "F", "Ca", "Ca", "Ca", "Ca", "Ca", "Ca", "F", "F", "F", "F", "F", "F", "F", "F", "F", "F", "F", "F", "Ca", "Ca", "Ca", "Ca", "Ca", "Ca", "F", "F", "F", "F", "F", "F", "F", "F", "F", "F", "F", "F", "Ca", "Ca", "Ca", "Ca", "Ca", "Ca", "F", "F", "F", "F", "F", "F", "F", "F", "F", "F", "F", "F", "Ca", "Ca", "Ca", "Ca", "Ca", "Ca", "F", "F", "F", "F", "F", "F", "F", "F", "F", "F", "F", "F", "Ca", "Ca", "Ca", "Ca", "Ca", "Ca", "Ba", "Ba", "Ba", "Ba", "Ba", "Ba", "Ba", "Ba", "Ba", "Ba", "Ba", "Ba", "Ba", "Ba", "Ba", "Ba", "Ba", "Ba", "Ba", "Ba", "Ba", "Ba", "Ba", "Ba", "Ba", "Ba", "Ba", "Ba"], "positions_angstrom": [[-5.745, 4.127, 5.501], [-5.745, -1.289, 5.501], [-1.915, 4.127, 5.501], [-1.915, 9.543, 5.501], [-9.575, -1.289, 5.501], [-9.575, 4.127, 5.501], [-5.745, 1.294, 5.5], [-5.745, 6.711, 5.5], [-1.915, 1.294, 5.5], [-1.915, 6.711, 5.5], [-9.575, -4.122, 5.5], [-9.575, 1.294, 5.5], [-7.66, 0.002, 5.657], [-7.66, 5.419, 5.657], [-3.83, 0.002, 5.657], [-3.83, 5.419, 5.657], [-0.0, 0.002, 5.657], [-0.0, 5.419, 5.657], [-7.66, 1.362, 7.443], [-7.66, 6.778, 7.443], [-3.83, 1.362, 7.443], [-3.83, 6.778, 7.443], [-0.0, 1.362, 7.443], [-0.0, 6.778, 7.443], [-7.66, 4.058, 7.443], [-7.66, -1.358, 7.443], [-3.83, 4.058, 7.443], [-3.83, -1.358, 7.443], [-0.0, 4.058, 7.443], [-0.0, 9.474, 7.443], [-5.745, 2.71, 7.361], [-5.745, -2.706, 7.361], [-1.915, 2.71, 7.361], [-1.915, 8.126, 7.361], [-9.574, -2.706, 7.361], [-9.574, 2.71, 7.361], [-5.745, 4.062, 9.341], [-5.745, -1.354, 9.341], [-1.915, 4.062, 9.341], [-1.915, 9.478, 9.341], [-9.574, -1.354, 9.341], [-9.574, 4.062, 9.341], [-5.745, 1.354, 9.341], [-5.745, 6.77, 9.341], [-1.915, 1.354, 9.341], [-1.915, 6.77, 9.341], [-9.574, -4.062, 9.341], [-9.574, 1.354, 9.341], [-7.66, 0.0, 9.342], [-7.66, 5.416, 9.342], [-3.83, 0.0, 9.342], [-3.83, 5.416, 9.342], [0.0, 0.0, 9.342], [0.0, 5.416, 9.342], [-7.756, 1.338, 11.416], [-7.72, 6.769, 11.358], [-3.855, 1.331, 11.357], [-3.814, 6.74, 11.374], [0.075, 1.35, 11.366], [0.094, 6.745, 11.395], [-7.624, 4.043, 11.245], [-7.616, -1.374, 11.276], [-3.843, 4.036, 11.363], [-3.828, -1.386, 11.346], [-0.048, 4.029, 11.25], [-0.027, 9.454, 11.247], [-5.753, 2.692, 11.228], [-5.733, -2.736, 11.229], [-1.932, 2.688, 11.228], [-1.908, 8.096, 11.234], [-9.572, -2.666, 11.156], [-9.575, 2.755, 11.145], [-5.812, 4.008, 13.375], [-5.763, -1.388, 13.382], [-1.897, 3.97, 13.372], [-1.848, 9.44, 13.341], [-9.597, -1.487, 13.138], [-9.556, 3.923, 13.141], [-5.835, 1.272, 13.433], [-5.772, 6.715, 13.388], [-1.886, 1.246, 13.341], [-1.815, 6.707, 13.411], [-9.534, -4.4, 13.887], [-9.645, 0.873, 14.162], [-7.741, -0.124, 13.143], [-7.671, 5.343, 13.085], [-3.846, -0.039, 13.163], [-3.81, 5.376, 13.23], [0.088, -0.081, 13.081], [-0.002, 5.273, 13.112], [-9.38, 6.031, 16.469], [-9.831, 10.584, 16.547], [-13.26, 7.831, 15.651], [-17.332, 2.744, 15.665], [-12.853, 2.831, 15.602], [-14.946, 10.792, 17.474], [-6.229, 13.516, 15.622], [-6.412, 5.772, 19.907], [-7.742, 9.622, 19.91], [-11.26, 6.749, 19.956], [-14.51, 3.47, 19.74], [-9.513, 13.627, 19.667], [-12.494, 10.583, 20.075], [-15.94, 7.417, 19.757], [-8.659, 6.207, 23.407], [-10.3, 10.076, 23.407], [-13.583, 6.981, 23.407], [-16.865, 3.886, 23.407], [-11.941, 3.112, 23.407], [-15.224, 10.85, 23.407], [-7.017, 13.171, 23.407], [-6.197, 5.82, 26.949], [-7.838, 9.689, 26.949], [-11.121, 6.594, 26.949], [-14.403, 3.499, 26.949], [-9.479, 13.558, 26.949], [-12.762, 10.463, 26.949], [-16.045, 7.368, 26.949]]}, "structure_relaxed_by_DFT": {"cell_angstrom": [[0.0, 10.832, 0.0], [-11.489, -5.416, 0.0], [0.0, 0.0, 32.449]], "elements": ["F", "F", "F", "F", "F", "F", "F", "F", "F", "F", "F", "F", "Ca", "Ca", "Ca", "Ca", "Ca", "Ca", "F", "F", "F", "F", "F", "F", "F", "F", "F", "F", "F", "F", "Ca", "Ca", "Ca", "Ca", "Ca", "Ca", "F", "F", "F", "F", "F", "F", "F", "F", "F", "F", "F", "F", "Ca", "Ca", "Ca", "Ca", "Ca", "Ca", "F", "F", "F", "F", "F", "F", "F", "F", "F", "F", "F", "F", "Ca", "Ca", "Ca", "Ca", "Ca", "Ca", "F", "F", "F", "F", "F", "F", "F", "F", "F", "F", "F", "F", "Ca", "Ca", "Ca", "Ca", "Ca", "Ca", "Ba", "Ba", "Ba", "Ba", "Ba", "Ba", "Ba", "Ba", "Ba", "Ba", "Ba", "Ba", "Ba", "Ba", "Ba", "Ba", "Ba", "Ba", "Ba", "Ba", "Ba", "Ba", "Ba", "Ba", "Ba", "Ba", "Ba", "Ba"], "positions_angstrom": [[-5.745, 4.127, 5.501], [-5.745, -1.289, 5.501], [-1.915, 4.127, 5.501], [-1.915, 9.543, 5.501], [-9.575, -1.289, 5.501], [-9.575, 4.127, 5.501], [-5.745, 1.294, 5.5], [-5.745, 6.711, 5.5], [-1.915, 1.294, 5.5], [-1.915, 6.711, 5.5], [-9.575, -4.122, 5.5], [-9.575, 1.294, 5.5], [-7.66, 0.002, 5.657], [-7.66, 5.419, 5.657], [-3.83, 0.002, 5.657], [-3.83, 5.419, 5.657], [-0.0, 0.002, 5.657], [-0.0, 5.419, 5.657], [-7.66, 1.362, 7.443], [-7.66, 6.778, 7.443], [-3.83, 1.362, 7.443], [-3.83, 6.778, 7.443], [-0.0, 1.362, 7.443], [-0.0, 6.778, 7.443], [-7.66, 4.058, 7.443], [-7.66, -1.358, 7.443], [-3.83, 4.058, 7.443], [-3.83, -1.358, 7.443], [-0.0, 4.058, 7.443], [-0.0, 9.474, 7.443], [-5.745, 2.71, 7.361], [-5.745, -2.706, 7.361], [-1.915, 2.71, 7.361], [-1.915, 8.126, 7.361], [-9.574, -2.706, 7.361], [-9.574, 2.71, 7.361], [-5.745, 4.062, 9.341], [-5.745, -1.354, 9.341], [-1.915, 4.062, 9.341], [-1.915, 9.478, 9.341], [-9.574, -1.354, 9.341], [-9.574, 4.062, 9.341], [-5.745, 1.354, 9.341], [-5.745, 6.77, 9.341], [-1.915, 1.354, 9.341], [-1.915, 6.77, 9.341], [-9.574, -4.062, 9.341], [-9.574, 1.354, 9.341], [-7.66, 0.0, 9.342], [-7.66, 5.416, 9.342], [-3.83, 0.0, 9.342], [-3.83, 5.416, 9.342], [0.0, 0.0, 9.342], [0.0, 5.416, 9.342], [-7.737, 1.341, 11.314], [-7.679, 6.769, 11.246], [-3.85, 1.344, 11.267], [-3.823, 6.756, 11.274], [0.034, 1.352, 11.261], [0.076, 6.756, 11.286], [-7.623, 4.039, 11.2], [-7.627, -1.376, 11.233], [-3.843, 4.058, 11.284], [-3.822, -1.358, 11.271], [-0.044, 4.031, 11.206], [-0.024, 9.456, 11.213], [-5.746, 2.694, 11.29], [-5.727, -2.724, 11.275], [-1.935, 2.699, 11.268], [-1.915, 8.1, 11.285], [-9.572, -2.709, 11.281], [-9.575, 2.74, 11.241], [-5.793, 4.048, 13.221], [-5.74, -1.328, 13.21], [-1.917, 4.016, 13.214], [-1.877, 9.505, 13.198], [-9.614, -1.33, 13.052], [-9.54, 4.102, 13.036], [-5.807, 1.33, 13.233], [-5.758, 6.782, 13.195], [-1.903, 1.306, 13.172], [-1.851, 6.779, 13.169], [-9.52, -4.11, 13.377], [-9.635, 1.158, 13.696], [-7.726, -0.068, 13.106], [-7.636, 5.4, 13.044], [-3.84, 0.007, 13.118], [-3.816, 5.418, 13.2], [0.071, -0.017, 13.053], [-0.036, 5.341, 13.078], [-9.367, 6.496, 16.208], [-9.82, 11.097, 16.351], [-13.294, 7.929, 15.553], [-17.259, 2.886, 15.571], [-12.942, 2.92, 15.53], [-15.046, 10.894, 17.419], [-6.189, 13.569, 15.572], [-6.464, 5.847, 19.856], [-7.743, 9.727, 19.686], [-11.296, 6.772, 19.818], [-14.476, 3.533, 19.627], [-9.522, 13.775, 19.585], [-12.45, 10.574, 19.973], [-15.988, 7.434, 19.626], [-8.661, 6.234, 23.305], [-10.303, 10.102, 23.305], [-13.585, 7.007, 23.305], [-16.868, 3.912, 23.305], [-11.944, 3.139, 23.305], [-15.227, 10.876, 23.305], [-7.02, 13.197, 23.305], [-6.199, 5.847, 26.846], [-7.841, 9.715, 26.846], [-11.123, 6.62, 26.846], [-14.406, 3.525, 26.846], [-9.482, 13.584, 26.846], [-12.765, 10.489, 26.846], [-16.047, 7.394, 26.846]]}, "notes_on_the_results": {"warnings": ["The first layer's atoms have moved sideways against one another by 0.9 Å in rms, so that layer has turned or rearranged under the rest of the film, and the results are for that structure. In PET-MAD this placing takes 0.58 J/m² to part, against a median of 0.55 for all 16.", "The ceramic's top, from which the height is taken, is at its highest F, and 0.52 Å above the bare face's. Of the atoms in its outer 1 Å, 2 of 12 F have risen by 0.20 to 0.52 Å, 1 of 6 Ca has risen by 0.18 Å and 2 of 12 F have sunk by 0.13 to 0.14 Å. The rest have kept their heights within 0.1 Å."]}, "run_times": ["search of a film's placings with PET-MAD (118 atoms): 246 s on 16 vCPUs (AMD EPYC).", "r²SCAN+rVV10 relaxation of a slab, 5 runs (28 to 118 atoms): 48 to 575 s each on 16 vCPUs (AMD EPYC, Intel Xeon).", "r²SCAN+rVV10 levels of a slab (118 atoms): 99 s on 16 vCPUs (AMD EPYC)."]}